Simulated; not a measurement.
{"formula": "C14H14N4", "space_group": "P-1", "property": "relaxed structure and formation energy", "method": {"name": "r²SCAN+rVV10", "program": "dft", "known_error": "On molecular and organic crystals with hydrogen in our tests, none with a Hubbard U, it put 14 formation energies 0.1 eV per atom below their measured enthalpies, and made volumes 5% too small, on average. Its competing phases and elements may have used any of our builds. Put on one zero, their energies agreed within 0.13 meV per atom in nine of ten, but about one magnetic run in fifty ended in another state."}, "notes": ["The hull is built from a list of measured and predicted phases of these elements, in the same method. Most of those were relaxed by a learned potential and then loosely by DFT, which in a few left the potential's cell as it was.", "The formation energy leaves out zero-point energy, which matters with so much hydrogen.", "The cohesive energy is relative to free atoms, and not to free molecules.", "An organic compound can lie far above the hull and still keep, since its bonds change only over high barriers.", "The groups are judged by their atoms' distances, and leave out bonds to metals.", "A label such as C1 counts that element's sites, in the structure's order.", "The formation energy is relative to graphite, H₂ molecules and N₂ molecules.", "Our list of phases has no other structure of this formula, so none was compared.", "In a crystal of molecules, the gap in r²SCAN+rVV10 was typically 35 to 45% narrower than by G₀W₀ in our tests."], "structure": {"cell": {"a": 5.901, "b": 6.817, "c": 7.754, "alpha": 100.88, "beta": 98.52, "gamma": 106.15}, "sites": [["C", "2i", 0.0058, 0.2663, 0.015], ["C", "2i", 0.0373, 0.1686, 0.7086], ["C", "2i", 0.1066, 0.3618, 0.2066], ["C", "2i", 0.1488, 0.2652, 0.8869], ["C", "2i", 0.2431, 0.8258, 0.0446], ["C", "2i", 0.3375, 0.9176, 0.2262], ["C", "2i", 0.4062, 0.5461, 0.4602], ["H", "2i", -0.0248, 0.3463, 0.2943], ["H", "2i", 0.1444, 0.1609, 0.6064], ["H", "2i", 0.2547, 0.5188, 0.5296], ["H", "2i", 0.3426, 0.3392, 0.925], ["H", "2i", 0.3614, 0.8226, 0.9501], ["H", "2i", 0.4895, 0.7164, 0.4835], ["H", "2i", 0.5311, 0.9892, 0.2772], ["N", "2i", 0.2016, 0.9233, 0.349], ["N", "2i", 0.3301, 0.4573, 0.2688]], "relaxed_in": "r²SCAN+rVV10", "before_relaxation": {"source": "a measured one from the Crystallography Open Database", "space_group": "P-1", "cell": {"a": 5.99, "b": 7.03, "c": 7.811, "alpha": 100.9, "beta": 99.01, "gamma": 106.18}, "sites": [["C", "2i", 0.0078, 0.2669, 0.0144], ["C", "2i", 0.0393, 0.1678, 0.7109], ["C", "2i", 0.1091, 0.3634, 0.2061], ["C", "2i", 0.1487, 0.265, 0.8885], ["C", "2i", 0.2374, 0.8251, 0.0465], ["C", "2i", 0.3302, 0.9166, 0.2269], ["C", "2i", 0.4075, 0.5439, 0.4601], ["H", "2i", 0.0049, 0.357, 0.2864], ["H", "2i", 0.1374, 0.1655, 0.6266], ["H", "2i", 0.2691, 0.5138, 0.5167], ["H", "2i", 0.3165, 0.329, 0.9235], ["H", "2i", 0.34, 0.8252, 0.9653], ["H", "2i", 0.4769, 0.6941, 0.4833], ["H", "2i", 0.498, 0.9782, 0.2662], ["N", "2i", 0.1969, 0.923, 0.3488], ["N", "2i", 0.3296, 0.4545, 0.2677]]}}, "values": {"formation_energy_eV_per_atom": 0.028, "energy_above_hull_meV_per_atom": 230, "cohesive_energy_eV_per_atom": 4.97, "band_gap_eV": 3.25, "gap_is_direct": false, "least_direct_gap_eV": 3.32, "density_g_per_cm3": 1.38, "volume_Å3_per_atom": 8.99, "magnetic_order": "none", "covalent_groups_of_non_metals_per_formula_unit": {"C14H14N4": 1}, "dimensions_of_bonding": 0, "is_polar": false, "nearest_neighbours_Å": {"C–H": 1.08, "C–N": 1.27, "C–C": 1.39}, "neighbours": {"C1": "3 C (1 at 1.39, 1 at 1.40 and 1 at 1.46 Å)", "C2, C3 and C6": "1 H at 1.09 to 1.10 Å, 1 N at 1.27 to 1.34 Å and 1 C at 1.39 to 1.46 Å (N–C–C 123 to 124°)", "C4 and C5": "1 H at 1.08 to 1.09 Å and 2 C at 1.39 to 1.40 Å (C–C–C 119°)", "C7": "2 H at 1.09 and 1.10 Å (108° apart), 1 N at 1.44 Å and 1 C at 1.53 Å (N–C–C 110°)", "H1, H2, H3, H4, H5, H6 and H7": "1 C at 1.08 to 1.10 Å", "N1": "2 C at 1.33 and 1.34 Å (117° apart)", "N2": "2 C at 1.27 and 1.44 Å (117° apart)"}, "lowest_mixture_of_other_formulas": [{"formula": "NH3", "space_group": "P2_13", "share_of_atoms": 0.5, "formation_energy_eV_per_atom": -0.365, "structure_is_from": "the Materials Project"}, {"formula": "C", "share_of_atoms": 0.422}, {"formula": "CH4", "space_group": "I-43m", "share_of_atoms": 0.078, "formation_energy_eV_per_atom": -0.258, "structure_is_from": "the Materials Project"}], "energy_above_that_mixture_meV_per_atom": 230}, "measured": ["Measured at 110 K: a = 5.990 Å, b = 7.030 Å, c = 7.811 Å, α = 100.90°, β = 99.01° and γ = 106.18° (J. Chem. Soc., Dalton Trans., 2002; COD 7011177). The relaxed volume is 5.0% smaller. In the measured cell, the relaxed fractional coordinates put every atom but H within 0.05 Å of its measured place, and every H within 0.20 Å. A measured place of H is often rough, above all where it was found with X-rays, which hardly see H and put it too near the atom that it is bonded to.", "Measured: volume 9.45 Å³/atom (110 K, diffraction)."], "notes_on_the_results": {"notes": ["DFT reaches this structure both by itself and after a learned potential has taken the relaxation's first steps. No distortion of lower symmetry was looked for, except any that an order of spins or orbitals brings, so the crystal may be unstable against one.", "The strongest bonds, judged by their lengths, form separate C₁₄H₁₄N₄ groups, and the shortest contact between those is H–H at 2.31 Å. Between atoms other than H it is C–N at 3.21 Å.", "No moments survive from a start with parallel spins.", "The band gap is indirect, from the zone-boundary point k = (0, 0, 0.5) to the zone-boundary point k = (0.5, 0, 0). The least direct gap lies at a point near k = (0.41, −0.17, 0.17). Here k is in the reciprocal axes of the conventional cell."]}, "run_times": {"relaxation_and_ground_state": ["The learned potential PET-MAD, first guess at the structure, which DFT may not use (32 atoms): 27 s on 4 vCPUs (AMD EPYC).", "r²SCAN+rVV10 single point, 2 runs (32 atoms, 36 k-points, spin-polarised): 8 to 9 s each on 16 vCPUs (AMD EPYC).", "r²SCAN+rVV10 relaxation, 5 runs (32 atoms): from 7 s (36 k-points, 2 steps) to 24 s (36 k-points, 12 steps) on 16 vCPUs (AMD EPYC), summing to 85 s.", "r²SCAN+rVV10 single point with band energies, 3 runs (32 atoms, 36 k-points): from 7 s (bands at 15 k-points) to 11 s (bands at 61 k-points) on 16 vCPUs (AMD EPYC), summing to 29 s.", "Together these used 37 vCPU-minutes."]}}